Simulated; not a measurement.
{"formula": "CsRb3In2I6", "space_group": "C2/m", "property": "orbital make-up of the electronic states", "method": {"name": "r²SCAN+rVV10, with Löwdin's projections of the states", "program": "our DFT code", "known_error": "In our tests on 61 crystals, our DFT code and VASP agreed within 0.05 eV on a centre and 1 point on a share nine times in ten, but another choice of orbitals often changes a share by 10 to 60% of itself, and typically moves a centre by 0.1 eV, or by 0.3 for an early metal's d and 0.7 for a metal's p."}, "notes": ["Our DFT code projects the states on free atoms' orbitals, made orthogonal by Löwdin's method, and our own script averages over energy, so counts and shares are approximate.", "A shell's centre is the mean energy of the middle 80% of its filled states, over all its element's atoms, and its marks are the means around their 10% and 90% points. Its count includes its share of the bonds, so a formally empty shell has one too.", "Energies are from the valence-band top, and states are counted down to −17 eV. A shell may have gaps between its marks, so its centre is a mean and needn't be a level. Weight in a distant band can pull a mark far out, and the centre too.", "The shares of the highest filled and the lowest empty state are means over any states that are degenerate with them. Those within 0.3 eV can differ, since a flatter band nearby can outweigh that state.", "The rest of the states lies in shells that aren't named, such as most elements' outer s, or in no orbital, as between the atoms. Most metals' empty p shells aren't projected on, so their neighbours' counts and shares take in part of that weight.", "The empty d shell of Cs isn't projected on, so the other atoms' shares take in part of that weight.", "These states are calculated without spin–orbit coupling, which would split Cs 5p, I 5p, In 5p and Rb 4p.", "The remaining notes are on the crystal's structure and ground state.", "The gap of a halide in r²SCAN+rVV10 is typically 25 to 35% too narrow, by our tests.", "With spin–orbit coupling a gap in r²SCAN+rVV10 is usually too narrow, so it needn't be nearer the real one than the gap without."], "values": {"filled_shells": {"Cs 5p": {"electrons_per_atom": 6.0, "centre_eV": -7.65, "lower_mark_eV": -7.7, "upper_mark_eV": -7.6}, "Rb 4p": {"electrons_per_atom": 6.0, "centre_eV": -10.32, "lower_mark_eV": -10.5, "upper_mark_eV": -10.2}, "In 5s": {"electrons_per_atom": 2.0, "centre_eV": -2.44, "lower_mark_eV": -3.7, "upper_mark_eV": -0.1}, "In 5p": {"electrons_per_atom": 0.9, "centre_eV": null, "lower_mark_eV": null, "upper_mark_eV": -1.5}, "I 5p": {"electrons_per_atom": 5.6, "centre_eV": -1.43, "lower_mark_eV": -2.3, "upper_mark_eV": -0.8}}, "shares_within_0.3_eV_of_the_valence_band_top_percent": {"I 5p": 61, "In 5s": 36, "the rest": 3}, "shares_within_0.3_eV_of_the_conduction_band_bottom_percent": {"In 5p": 70, "I 5p": 5, "the rest": 25}, "shares_of_the_highest_filled_state_percent": {"I 5p": 63, "In 5s": 35, "the rest": 2}, "shares_of_the_lowest_empty_state_percent": {"In 5p": 64, "I 5p": 2, "the rest": 34}}, "structure": {"cell": {"a": 22.354, "b": 5.115, "c": 10.274, "beta": 103.78}, "sites": [["Cs", "2a", 0, 0, 0], ["Rb", "2c", 0, 0, 0.5], ["Rb", "4i", 0.3359, 0, 0.1692], ["In", "4i", 0.3297, 0, 0.6628], ["I", "4i", 0.1719, 0, 0.0958], ["I", "4i", 0.1703, 0, 0.5753], ["I", "4i", 0.4951, 0, 0.7357]], "relaxed_in": "r²SCAN+rVV10", "starting_structure": "a calculated one from the Alexandria database"}, "ground_state": {"method": "r²SCAN+rVV10", "program": "our DFT code", "energy_above_hull_meV_per_atom": 46, "magnetic_order": "none"}, "notes_on_the_results": {"notes": ["Part of In 5p lies far down, among the s bands, which pull its lower mark down to −11.7 eV, and can pull its centre too, which comes out at −2.89 eV, so neither is given as a value.", "The highest energy at which Cs 5p holds most of the states is −7.56 eV, and the next band begins 3.80 eV above that. The highest energy at which Rb 4p holds most of the states is −10.06 eV, and the next band begins 2.35 eV above that."]}, "run_times": {"this_property": ["Our DFT code, r²SCAN+rVV10 single point with density of states (12 atoms, 75 k-points, 726-point k-mesh for the density of states): 2.2 min on 16 vCPUs (Intel Xeon)."]}}